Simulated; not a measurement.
{"formula": "BaScGa2", "space_group": "P4/mmm", "property": "plasma frequency and Fermi velocity", "method": {"name": "r²SCAN", "program": "The DFT code and BoltzTraP2 26.3.1", "known_error": "In our tests on 28 metals, its plasma frequencies missed the measured ones by 13% in the median and were mostly too high, most of all in the magnets Fe and FeSn, at 1.7 and 2.6 times the measured."}, "notes": ["BoltzTraP2 interpolated the bands from 476 irreducible k-points. The sums over the Fermi surface are at 300 K, without spin–orbit coupling. The plasma frequency is Drude's, unscreened. All electrons are taken to have one mean free path λ, which isn't calculated. Correlations that make electrons heavier are left out."], "structure": {"cell": {"a": 3.651, "c": 7.519}, "sites": [["Ba", "1a", 0, 0, 0], ["Sc", "1b", 0, 0, 0.5], ["Ga", "2h", 0.5, 0.5, 0.3179]], "relaxed_in": "r²SCAN", "starting_structure": "a calculated one from the Alexandria database"}, "values": {"plasma_frequency_eV": 4.52, "rms_fermi_velocity_1e5_m_per_s": 5.37, "resistivity_times_mean_free_path_1e-16_ohm_m2": 14.2, "lowest_plasma_frequency_eV": 3.13, "highest_plasma_frequency_eV": 5.08, "resistivity_times_mean_free_path_along_best_axis_1e-16_ohm_m2": 11.4, "resistivity_times_mean_free_path_along_worst_axis_1e-16_ohm_m2": 27.4}, "ground_state": {"method": "r²SCAN", "program": "dft", "energy_above_hull_meV_per_atom": 87, "magnetic_order": "none"}, "notes_on_the_results": {"notes": ["The plasma frequency is 5.08 eV in the ab plane and 3.13 along c, with a root mean square of 4.52. On their own k-mesh, these sums have 0.68 states per eV and atom at the Fermi level.", "The resistivity times λ is 11.4 × 10⁻¹⁶ Ω m² in the ab plane and 27.4 along c, with a harmonic mean of 14.2."]}, "run_times": {"this_property": ["r²SCAN single point with band energies, 5 runs (4 atoms, 432 k-points): from 11 s (bands at 84 k-points) to 26 s (bands at 320 k-points) on 4 vCPUs (Intel Xeon), summing to 1.7 min.", "BoltzTraP2, band interpolation and Boltzmann transport, 3 runs (4 atoms, 4 bands): from 5 s (195 irreducible k-points) to 6 s (476 irreducible k-points) on 4 vCPUs (AMD EPYC), summing to 17 s.", "Together these used 7.9 vCPU-minutes."]}}